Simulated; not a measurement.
{"formula": "Y3Co7B2", "space_group": "R-3m", "property": "Bader charges", "method": {"name": "r²SCAN, with Bader's analysis of the density", "program": "our DFT code", "known_error": "In our tests on over 100 crystals, our DFT code's and VASP's mean charges of an element differed by 0.01 e in the median, and by about 0.3 e at most, in perchlorates, where our DFT code's match a calculation with all the electrons."}, "notes": ["Sites are numbered by element in the order of the structure's list, and are given only where an element's atoms differ by 0.05 e or more.", "A Bader charge is not an oxidation state: in a salt it's usually smaller, and in an alloy it also counts how the atoms share the space.", "Our own script averages the atoms' charges, and gives any maximum of the density on a bond between two like atoms of a non-metal or metalloid to those atoms.", "Electrons between the atoms, as in an electride, count as an atom's unless the density has a maximum there.", "The remaining notes are on the crystal's structure and ground state.", "r²SCAN puts the magnetic metals Cr, Fe and Co too low in energy beside many of their compounds, so one that has been made can seem unstable, most of all where that element is among its competing phases.", "r²SCAN can give a metal moments that are too large, or that the real one lacks, and can choose the wrong order."], "values": {"mean_charges_e": {"Y": 1.52, "Co": -0.48, "B": -0.58}, "charges_of_unlike_sites_e": {"Y1": 1.62, "Y2": 1.46, "Co1": -0.65, "Co2": -0.46}, "mean_basin_volumes_Å3": {"Y": 14.1, "Co": 14.1, "B": 8.9}}, "structure": {"cell": {"a": 5.076, "c": 21.321}, "sites": [["Y", "3a", 0, 0, 0], ["Y", "6c", 0, 0, 0.1451], ["Co", "3b", 0, 0, 0.5], ["Co", "18h", 0.1641, 0.8359, 0.4019], ["B", "6c", 0, 0, 0.33]], "relaxed_in": "r²SCAN", "starting_structure": "a calculated one from the Alexandria database"}, "ground_state": {"method": "r²SCAN", "program": "our DFT code", "energy_above_hull_meV_per_atom": 76, "magnetic_order": "antiferromagnetic"}, "run_times": {"this_property": ["Our DFT code, r²SCAN single point with Bader charges (24 atoms, 392 k-points, spin-polarised): 82 s on 16 vCPUs (Intel Xeon)."]}}